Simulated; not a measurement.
{"property": "capture of carriers at a defect's level", "host": "silicon", "formula": "Si", "space_group": "Fd-3m", "defect": "Ge on a site of Si next to an interstitial H", "symbol": "Ge_Si–H_i", "level": "(0/-1)", "method": "Every value is calculated by DFT, and not measured, in our plane-wave PAW DFT code. Each is under its method's name: the screened hybrid HSE06; DD-r²SCAN, which is r²SCAN with a share of 1/ε∞ = 0.089 of unscreened exact exchange; the middle-range hybrid HISS; or plain r²SCAN, whose gap is too narrow. The cell has 216 sites, on r²SCAN's lattice, with a shifted 2×2×2 k-mesh and smooth cutoffs centred on 480 eV (HSE06 and HISS) and 510 eV (DD-r²SCAN and r²SCAN). Each charge's start came from a search of many sites, shapes and spins in r²SCAN and HSE06, on an earlier build. HSE06 relaxed those starts. To find two states that a downhill path joins, one charge's structure is then given the other charge and relaxed. Each method relaxed both states at those spins, and followed each along the line through the minima, with closed shells kept unpolarised. Lower electronic states were searched for at both minima's structures, and not at the other points. The points take a looser SCF tolerance than the default, which moved a test's energy by under 0.2 meV. Where the carrier leaves its orbital on the defect, the difference of the two curves is extended as a straight line. Levels have Kumagai and Oba's correction (Phys. Rev. B 89, 195205), and count from that method's own band edges. Cross-sections follow Alkauskas, Yan and Van de Walle (Phys. Rev. B 90, 075202), on each method's anharmonic curves. All take HSE06's electron–phonon coupling with the bands within 26 meV of the edge, uncorrected for the cell's charge, and a point charge's Sommerfeld factor at HSE06's harmonic mean mass. That analysis is by our own code. There is no spin–orbit coupling, dispersion term, vibrational entropy or narrowing of the gap by vibrations.", "lab_check": {"result": "This kind missed most of the marks that were set before it was compared with measurements. Only its levels passed. The figures are HSE06's, mostly for Si, Ge and GaN, and no gate oxide or silicon nitride was checked.", "levels": "Passed in HSE06 and DD-r²SCAN, and missed in the other two. 55 of 57 were found, and missed by 0.13 eV on average (10% of the gap), and by up to 0.67. DD-r²SCAN's missed by 0.13, HISS's by 0.18 and r²SCAN's by 0.28. Differences within a host missed by 0.14 eV, which is 90% of their mean size, though those over 0.2 eV had the right sign in 93% of pairs. The only three in oxides (Ga₂O₃ and ZnO) were all about 0.4 eV too shallow (34 to 71% of their depth). HSE06's gaps of GaN and AlN are 8% too narrow, and the other hybrids' 5 to 16% too wide. Oxides' gaps may be further off.", "relaxation_energies": "Missed. 20 were too large by 0.17 eV on average (53% of the measured mean), as an offset and not a factor, and the other hybrids' were larger still. In GaN about 0.07 eV of that comes from how the measured ones are defined. Changes within a host were good to 28%, and those over 0.1 eV had the right sign in 96% of pairs. Ten phonon energies were 37% too low, largely as they leave out the ions beyond the cell.", "light": "Missed. All 16 energies were too low, by 0.45 eV on average (17%; DD-r²SCAN's missed by 12% and HISS's by 11%) and by up to 1.3 in ZnO, though changes over 0.2 eV within a host all had the right sign. Ten widths in GaN were within 11% on average, but their order was unreliable.", "cross_sections": "Missed badly. 30 of 44 got a value. The 16 that release under three times their relaxation energy were off by a median factor of 10, and by up to 10⁵. The other 14 were off by a median factor of about 6,000, and by up to 10¹⁰ or more, nearly all too low, as were all 7 at attractive centres.", "barriers": "Missed. The cross-sections' own had a value for only 11, which missed by 0.02 eV on average, or as much as their size. Of the 16 classical barriers on the curves, 8 were under 0.1 eV, and the rest were 0.12 to 2.3 eV. So a high barrier or a small cross-section here doesn't show that the real capture is slow."}, "known_error": "A random sample, of 69 levels of 25 defects, was repeated in HSE06 in a cell about twice as large, at one k-point. In gaps over 2 eV the levels moved by 0.3% of the gap on average, the relaxation energies by 1.5% of their mean and the barriers by 5% of theirs. In narrower gaps those were 1.3%, 7% and 27%, the last mostly in a few cases. Cross-sections typically moved under twofold, but at worst by over 10⁵ (in Ge). By the later, fuller set of those repeats, about one in nine distances between the minima, and one in seven Huang–Rhys factors, moved by 10% or more. Searching 26 crossings in all coordinates changed their barriers by about 20% of their mean, and lowered 5 by over 0.1 eV. In a small cell, VASP's HSE06 repeated 172 sums of the two relaxation energies to 0.3% of their mean in the wider gaps, and to 0.5% in the narrower. In one more it ended in another electronic state, and was 55% higher. A barrier that rests on an extended curve is rough. Searching 61 defects again, with three times the random moves, found a lower state at 7 of their 183 stable charges (4%).", "definitions": "Q is the mass-weighted distance along the straight line from the higher charge's minimum (x = 0) to the lower's (x = 1). A charge's relaxation energy is its energy at the other's structure above its own minimum. Its phonon energy is from the cell's curvature along Q about that minimum, and its Huang–Rhys factor counts the phonons in its relaxation. A barrier on the curves is the least classical energy at which the two states meet, with the carrier at its band's edge. Tunnelling or a crossing off the line can make a real activation energy far lower, and a repulsive centre's field adds to it. Marcus's is (released − λ)²/4λ, for the mean relaxation energy λ, where the two are within twofold. A capture is inverted if it releases more than the final charge's relaxation energy. Light's energies are vertical ones, between the level and that band's edge. They're given where they lie in the gap and both charges keep the carrier on the defect, and don't show that it glows. A width is at half height, for a Gaussian. It takes one vibration along the line for all those in the cell, and so is narrower than they would give wherever soft and stiff ones both take part. A cross-section is for direct capture by many phonons alone, into one final structure, and is the coefficient over √(3kT/m), with the density-of-states mass. It leaves out capture through excited or hydrogen-like states, other vibrations, Auger capture and light, so a real one can be far larger. The carrier is taken to be in its band, though many oxides trap holes by themselves. A host's atom between the sites, with an empty site beside it, has sometimes just swung aside by about 1 Å, with its bonds whole. A small v is a vacancy.", "notes_with_values_in_HSE06_unless_they_name_another_method": ["Some of these results are doubtful; see the notes after them."], "band_gap_eV": {"HSE06": 1.14, "DD-r²SCAN": 1.15, "HISS": 1.42, "r²SCAN": 0.77}, "level_above_valence_band_eV": {"HSE06": 0.43, "DD-r²SCAN": 0.44, "HISS": 0.62, "r²SCAN": 0.24}, "distance_between_the_minima_u½Å": {"HSE06": 1.83, "DD-r²SCAN": 1.83, "HISS": 1.88, "r²SCAN": 1.67}, "longest_move_of_an_atom_Å": {"HSE06": 0.22, "DD-r²SCAN": 0.22, "HISS": 0.23, "r²SCAN": 0.2}, "states": [{"charge": 0, "net_spin_μB": 1, "structure_in_HSE06": "One H lies between the sites, with 1 Si at 1.62 Å. One Ge lies on a 4-fold site of Si, with 4 Si at 2.40 to 2.58 Å. Those two atoms are 4.19 Å apart.", "relaxation_energy_eV": {"HSE06": 0.13, "DD-r²SCAN": 0.13, "HISS": 0.15, "r²SCAN": 0.1}, "phonon_energy_meV": {"HSE06": 18, "DD-r²SCAN": 19, "HISS": 19, "r²SCAN": 18}, "Huang_Rhys_factor": {"HSE06": 6.9, "DD-r²SCAN": 6.9, "HISS": 7.7, "r²SCAN": 5.5}}, {"charge": -1, "net_spin_μB": 0, "structure_in_HSE06": "One H lies between the sites, with 1 Si at 1.66 Å. One Ge lies on a 4-fold site of Si, with 4 Si at 2.41 to 2.59 Å. Those two atoms are 4.25 Å apart.", "relaxation_energy_eV": {"HSE06": 0.15, "DD-r²SCAN": 0.15, "HISS": 0.17, "r²SCAN": 0.12}, "phonon_energy_meV": {"HSE06": 19, "DD-r²SCAN": 19, "HISS": 20, "r²SCAN": 19}, "Huang_Rhys_factor": {"HSE06": 7.6, "DD-r²SCAN": 7.6, "HISS": 8.4, "r²SCAN": 6.3}}], "electron_capture": {"reaction": "Ge_Si–H_i(0) + e⁻ → Ge_Si–H_i(-1)", "centre": "neutral", "energy_released_eV": {"HSE06": 0.71, "DD-r²SCAN": 0.71, "HISS": 0.8, "r²SCAN": 0.54}, "barrier_rests_on_an_extended_curve_in": "DD-r²SCAN and r²SCAN", "barrier_on_the_curves_eV": {"HSE06": 0.75, "DD-r²SCAN": 0.79, "HISS": 0.8, "r²SCAN": 0.42}, "Marcus's_barrier_eV": {"HSE06": 0.61, "DD-r²SCAN": 0.59, "HISS": 0.65, "r²SCAN": 0.41}, "emitted_light_eV": {"HSE06": 0.57, "DD-r²SCAN": 0.56, "HISS": 0.63, "r²SCAN": 0.41}, "its_width_at_0_K_eV": {"HSE06": 0.13, "DD-r²SCAN": 0.13, "HISS": 0.14, "r²SCAN": 0.11}, "absorbed_light_that_frees_the_carrier_eV": {"HSE06": 0.84, "DD-r²SCAN": 0.83, "HISS": 0.95, "r²SCAN": 0.64}, "doubts_on_the_cross_section": "In HSE06 the capture releases over three times its relaxation energy, where one vibration gives far too little, and other routes usually take over.", "direct_multiphonon_cross_section_at_300_K_cm²": {"HSE06": 3.8e-22, "DD-r²SCAN": 2.7e-22, "HISS": 1e-22, "r²SCAN": 2.6e-19}, "its_range_among_the_hybrids_in_decades": 0.6, "in_HSE06": {"coupling_eV_per_u½Å": 0.017, "coupling_taken_at": "Ge_Si–H_i(-1)", "Sommerfeld_factor_at_300_K": 1.0, "coefficient_at_300_K_cm³_per_s": 7.9e-15, "cross_section_cm²": {"150 K": "under 1e-24", "450 K": 2.1e-20}, "its_activation_energy_near_300_K_eV": 0.26}}, "hole_capture": {"reaction": "Ge_Si–H_i(-1) + h⁺ → Ge_Si–H_i(0)", "centre": "attractive", "energy_released_eV": {"HSE06": 0.43, "DD-r²SCAN": 0.44, "HISS": 0.62, "r²SCAN": 0.24}, "barrier_rests_on_an_extended_curve_in": "HSE06, DD-r²SCAN, HISS and r²SCAN", "barrier_on_the_curves_eV": {"HSE06": "0.2 to 0.5, by where the extension begins", "DD-r²SCAN": 0.25, "HISS": "0.5 to 0.9, by where the extension begins", "r²SCAN": 0.07}, "Marcus's_barrier_eV": {"HSE06": 0.15, "DD-r²SCAN": 0.17, "HISS": 0.34, "r²SCAN": 0.03}, "emitted_light_eV": {"HSE06": 0.3, "DD-r²SCAN": 0.31, "HISS": 0.47, "r²SCAN": 0.14}, "its_width_at_0_K_eV": {"HSE06": 0.1, "DD-r²SCAN": 0.1, "HISS": 0.12, "r²SCAN": 0.09}, "absorbed_light_that_frees_the_carrier_eV": {"HSE06": 0.57, "DD-r²SCAN": 0.59, "HISS": 0.79, "r²SCAN": 0.36}, "doubts_on_the_cross_section": "An attractive centre often captures much faster through its hydrogen-like states. A value over 7.5e-14 cm² passes what s-wave scattering allows at 300 K, so it only shows that the capture is very fast.", "direct_multiphonon_cross_section_at_300_K_cm²": {"DD-r²SCAN": 4.4e-16, "r²SCAN": 8e-14}, "in_HSE06": {"coupling_eV_per_u½Å": 0.029, "coupling_taken_at": "Ge_Si–H_i(0)", "Sommerfeld_factor_at_300_K": 6.9}}, "agreement_between_methods": {"the_level_lies": {"in the gap's lower half": "HSE06, DD-r²SCAN, HISS and r²SCAN"}, "the_lower_barrier_on_the_curves_is": {"the hole's": "DD-r²SCAN and r²SCAN"}, "the_electron's_capture_is": {"inverted": "HSE06, DD-r²SCAN, HISS and r²SCAN"}, "the_hole's_capture_is": {"inverted": "HSE06, DD-r²SCAN, HISS and r²SCAN"}, "range_of_λ_among_the_hybrids_as_percent_of_its_mean": 14}, "atoms_in_HSE06": {"orbital_that_takes_the_carrier": "By Löwdin's projections at x = 0.5 and one k-point, which can make like atoms differ, it has 25% on Ge1 (mostly p), 18% on H1 (mostly s), 5% on Si5 (mostly p) and 5% on Si6 (mostly p), and 7% on the half of the atoms that is furthest from the defect.", "bonds_and_near_distances_that_change_most_Å_from_0_to_-1": ["Si1–H1 1.617 → 1.660", "Si1–Si5 2.364 → 2.333", "Si1–Si6 2.364 → 2.333", "Si7–Si1 2.364 → 2.333", "Si1–Ge1 2.575 → 2.588", "Si2–Ge1 2.401 → 2.412"], "columns": "atom | place at x = 0, in Å from the defect's middle | move to x = 1, in Å | moments at x = 0 and 1, in μB", "nearest_atoms": ["Ge1 | 1.21 1.21 -1.21 | -0.09 -0.09 0.09 | 0.20 0.00", "H1 | -1.21 -1.21 1.21 | -0.12 -0.13 0.13 | 0.14 0.00", "Si1 | -0.28 -0.28 0.28 | -0.10 -0.10 0.10 | 0.09 0.00", "Si2 | -0.16 2.60 -2.60 | 0.04 -0.02 0.02 | 0.03 0.00", "Si3 | 2.60 -0.17 -2.60 | -0.02 0.04 0.02 | 0.03 0.00", "Si4 | 2.60 2.60 0.17 | -0.02 -0.02 -0.04 | 0.03 0.00", "Si5 | -1.52 -1.52 -1.30 | 0.00 0.00 0.00 | 0.05 0.00", "Si6 | -1.52 1.30 1.52 | 0.00 0.00 0.00 | 0.05 0.00", "Si7 | 1.30 -1.52 1.52 | 0.00 0.00 0.00 | 0.05 0.00", "Si8 | -2.86 -2.86 0.10 | 0.01 0.01 0.01 | 0.01 0.00", "Si9 | -2.86 -0.10 2.86 | 0.01 -0.01 -0.01 | 0.01 0.00", "Si10 | -0.10 -2.86 2.86 | -0.01 0.01 -0.01 | 0.01 0.00", "Si11 | -4.19 -1.48 1.48 | 0.00 0.00 0.00 | 0.01 0.00", "Si12 | -1.48 -4.20 1.48 | 0.00 0.00 0.00 | 0.01 0.00"]}, "curves_in_HSE06": {"columns": "x | Q in u½Å | the cell's energy in eV above its own minimum, of Ge_Si–H_i(0) | of Ge_Si–H_i(-1). Brackets mark a point that the curve leaves out, as one charge's electrons are changing their state there or before it, and a dash one that wasn't obtained.", "points": ["-4.18 | -7.65 | 2.583 | (3.485)", "-3.07 | -5.61 | 1.396 | 2.225", "-2.03 | -3.72 | 0.608 | 1.282", "-1.02 | -1.87 | 0.150 | 0.587", "0.00 | 0.00 | 0.000 | 0.147", "0.25 | 0.46 | 0.008 | 0.083", "0.50 | 0.91 | 0.033 | 0.037", "0.75 | 1.37 | 0.073 | 0.009", "1.00 | 1.83 | 0.128 | 0.000", "1.97 | 3.61 | 0.460 | 0.143", "2.99 | 5.46 | (0.987) | 0.604", "4.01 | 7.34 | – | 1.400", "5.10 | 9.33 | – | 2.590"]}, "host_crystal": {"primitive_cell_Å": ["0.0000 2.7221 -2.7221", "-2.7221 -2.7221 0.0000", "0.0000 2.7221 2.7221"], "supercell_matrix": [[-3, -6, -3], [-3, 0, 3], [-3, 0, -3]], "nearest_image_Å": 16.3, "means_over_directions_in_HSE06": {"optical_permittivity": 11.22, "static_permittivity": 11.2}, "masses_of_one_band_and_valley_in_HSE06": {"electron": {"density_of_states": 0.32, "harmonic_mean": 0.26}, "hole": {"density_of_states": 0.57, "harmonic_mean": 0.22}}}, "notes_on_the_results": {"notes_with_values_in_HSE06_unless_they_name_another_method": ["This Ge_Si–H_i(0) lies 0.06 eV above the lowest that was found at that charge, and so is metastable. The level between the two charges' lowest states is at 0.49 eV from the valence band's edge.", "Ge_Si–H_i(0) is never the lowest charge (a negative U), by at least 0.24 eV: +1 and -1 are equal at 0.73 eV from the valence band's edge."]}, "run_times": ["HSE06 relaxation and search for lower electronic states in our DFT code, 4 runs (217 atoms): 48 to 63 s each on one H200.", "HSE06 in our DFT code: both charges' relaxations, the points of both curves, and the searches for lower electronic states (217 atoms): 431 s on one H200.", "HSE06 relaxation of the perfect supercell, and band edges in the primitive cell, in our DFT code (216 atoms): 28 s on one H200.", "HSE06 electron–phonon couplings with the band edges in our DFT code (217 atoms): 472 s on one H200.", "DD-r²SCAN in our DFT code: both charges' relaxations, the points of both curves, and the searches for lower electronic states (217 atoms): 637 s on one H200.", "DD-r²SCAN relaxation of the perfect supercell, and band edges in the primitive cell, in our DFT code (216 atoms): 21 s on one H200.", "HISS in our DFT code: both charges' relaxations, the points of both curves, and the searches for lower electronic states (217 atoms): 549 s on one H200.", "HISS relaxation of the perfect supercell, and band edges in the primitive cell, in our DFT code (216 atoms): 29 s on one H200.", "r²SCAN in our DFT code: both charges' relaxations, the points of both curves, and the searches for lower electronic states (217 atoms): 1,991 s on 32 vCPUs (AMD EPYC).", "r²SCAN relaxation of the perfect supercell, and band edges in the primitive cell, in our DFT code (216 atoms): 48 s on 32 vCPUs (AMD EPYC)."]}